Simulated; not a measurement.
{"formula": "NbNi15Ge4", "space_group": "P4/mmm", "property": "Bader charges", "method": {"name": "r²SCAN, with Bader's analysis of the density", "program": "our DFT code", "known_error": "In our tests on over 100 crystals, our DFT code's and VASP's mean charges of an element differed by 0.01 e in the median, and by about 0.3 e at most, in perchlorates, where our DFT code's match a calculation with all the electrons."}, "notes": ["Sites are numbered by element in the order of the structure's list, and are given only where an element's atoms differ by 0.05 e or more.", "A Bader charge is not an oxidation state: in a salt it's usually smaller, and in an alloy it also counts how the atoms share the space.", "Our own script averages the atoms' charges, and gives any maximum of the density on a bond between two like atoms of a non-metal or metalloid to those atoms.", "Electrons between the atoms, as in an electride, count as an atom's unless the density has a maximum there."], "structure": {"cell": {"a": 3.561, "c": 17.718}, "sites": [["Nb", "1a", 0, 0, 0], ["Ni", "1c", 0.5, 0.5, 0], ["Ni", "2e", 0, 0.5, 0.5], ["Ni", "2h", 0.5, 0.5, 0.2025], ["Ni", "2h", 0.5, 0.5, 0.4006], ["Ni", "4i", 0, 0.5, 0.1031], ["Ni", "4i", 0, 0.5, 0.3018], ["Ge", "2g", 0, 0, 0.2054], ["Ge", "2g", 0, 0, 0.4018]], "relaxed_in": "r²SCAN", "starting_structure": "a calculated one from the Alexandria database"}, "values": {"mean_charges_e": {"Nb": 1.29, "Ni": -0.14, "Ge": 0.2}, "charges_of_unlike_sites_e": {"Ni1": -0.41, "Ni2": -0.08, "Ni3": -0.08, "Ni4": -0.07, "Ni5": -0.23, "Ni6": -0.07}, "mean_basin_volumes_Å3": {"Nb": 11.8, "Ni": 10.9, "Ge": 12.5}}, "ground_state": {"method": "r²SCAN", "program": "our DFT code", "energy_above_hull_meV_per_atom": 4, "magnetic_order": "none"}, "run_times": {"this_property": ["Our DFT code, r²SCAN single point with Bader charges (20 atoms, 1,014 k-points): 66 s on 16 vCPUs (Intel Xeon)."]}}